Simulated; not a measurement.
{"formula": "CoPS3", "space_group": "C2/m", "property": "sound speeds, the Debye temperature, and rough estimates of the thermal conductivity", "method": {"name": "Christoffel's equation for sound, starting from the crystal as relaxed in LAK", "program": "VASP 6.6.1", "run_in": "LAK", "by_quantity": ["Debye temperature, longitudinal speed of sound, transverse speed of sound: LAK, from the elastic constants"], "in_general": "The elastic constants, from strained cells in the ground state's own method, give the speeds and the Debye temperature. Cahill's model gives the conductivity of a glass, and Slack's formula a rough one for the crystal, with no scattering calculated and the anharmonicity guessed from Poisson's ratio. In our test on 51 measured crystals, with r²SCAN's elastic constants, Slack's was typically off by a factor of 2.6, either way. The ground state's own program gives the stresses. Our own scripts fit the elastic constants to them, and apply the published formulas.", "caveats": ["LAK has no long-range dispersion forces, so any speed that rests on contacts between neutral layers, chains or molecules is unsure."]}, "notes": ["LAK has no long-range dispersion forces, so any speed that rests on contacts between neutral layers, chains or molecules is unsure."], "values": {"longitudinal_sound_speed_of_a_polycrystal_in_km/s": 4.38, "shear_sound_speed_of_a_polycrystal_in_km/s": 2.47, "Debye_mean_of_the_sound_speeds_in_km/s": 2.28, "highest_sound_speed_in_any_direction_in_km/s": 6.6, "lowest_sound_speed_in_any_direction_in_km/s": 1.29, "acoustic_impedance_of_a_polycrystal_in_MRayl": 13.3, "Debye_temperature_from_the_elastic_constants_in_K": 249, "least_lattice_thermal_conductivity_at_300_K_by_Cahill's_model_in_W/(m_K)": 0.65, "lattice_thermal_conductivity_at_300_K_by_Slack's_formula_in_W/(m_K)": 1.4}, "structure": {"cell": {"a": 5.985, "b": 10.393, "c": 6.838, "beta": 106.76}, "sites": [["Co", "4g", 0, 0.1685, 0], ["P", "4i", 0.445, 0, 0.8334], ["S", "4i", 0.2473, 0, 0.237], ["S", "8j", 0.2564, 0.1652, 0.7616]], "relaxed_in": "LAK", "starting_structure": "a calculated one from the Materials Project"}, "notes_on_the_results": {"notes": ["Sound, from the elastic constants by VASP's LAK: in a polycrystal 4.38 km/s lengthwise and 2.47 in shear, from a bulk modulus of 33.6 GPa, a shear modulus of 18.5 GPa and a density of 3.03 g/cm³. Its acoustic impedance is 13.3 MRayl.", "The three waves' speeds in km/s are 6.40, 3.70 and 1.38 along a; 6.60, 3.71 and 1.29 along b; 3.04, 2.16 and 1.73 along c. Over all directions they range from 1.29 to 6.60.", "Debye temperature: 249 K, from a mean speed of 2.28 km/s, which is over the single crystal's directions and weights the slowest waves most.", "Cahill's model gives 0.65 W/(m K) at 300 K for the conductivity that its lattice would have as a glass, which is roughly the least that it could have.", "Slack's formula gives 1.4 W/(m K) at 300 K, for 10 atoms in the primitive cell and a Grüneisen parameter of 1.59, which is only guessed from Poisson's ratio, 0.27. No scattering of phonons was calculated."]}, "run_times": {"this_calculation": ["The learned potential PET-OMat, finite-difference Hessian to precondition DFT's relaxation, 9 runs (20 atoms): 9 to 12 s each on 4 vCPUs (AMD EPYC), summing to 96 s.", "VASP, LAK relaxation in a fixed cell for the elastic constants, 5 runs (20 atoms, 48 k-points, spin-polarised): from 27 min (3 steps) to 75 min (10 steps) on 16 vCPUs, summing to 4.6 h.", "VASP, LAK relaxation in a fixed cell for the elastic constants, 4 runs (20 atoms, 48 k-points, spin-polarised): from 84 min (16 steps) to 1.9 h (17 steps) on 32 vCPUs, summing to 6.6 h.", "Together these used 285 vCPU-hours."]}}